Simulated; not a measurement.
{"material": "amorphous SiO₂/largely crystalline HfO₂ with an oxide layer of 75% Sr and 25% Sn", "family": "dipole layers between amorphous silica and largely crystalline hafnia", "design": {"dopant": "Sr", "codopant": "Sn", "share": 25}, "added_cations_1e14_per_cm2": {"Sn": 1.81, "Sr": 5.44}, "method": "Learned potentials made this structure. NEP89 quenched the two films, and PET-MAD relaxed them, and then, with every mass set to 25 u, melted the middle of the stack at 5000 K, held it at 3200 K for 4.5 ps, cooled it to 1400 K in 9 ps and then to 100 K, and relaxed it. r²SCAN at 500 eV (PAW, Γ point, dipole correction) then relaxed it for up to 12 steps, towards 0.12 eV/Å. Atoms tagged 0 stayed where the potentials put them, and those tagged 2 moved as one body. The undoped stacks' and crystalline oxides' values were calculated beforehand in the DFT code, with the same PAW files. A threshold shift is the vacuum step of a blank, which is the same stack with a layer of HfO₂, less this stack's.", "check_against_measurements": "This method missed its check: for six elements, differences between mean shifts were 0.32 V off, where 0.25 was allowed and predicting no change gives 0.44. That supports a large change's direction, and not its size. The other quantities are unchecked. No measured shift was compared for Sn. Measured with Sr alone, in other stacks: the most negative of five caps of unknown dose (Kirsch et al., Applied Physics Letters, 2008), whose shifts were 0.25 to 0.6 V in size (Sivasubramani et al., VLSI Symposium 2007).", "limits": "There is no silicon channel, gate metal or fixed charge, and the layer was put at the interface by hand. The potentials have no explicit long-range electrostatics. PET-MAD's energies favour large dipoles more than r²SCAN's do, so it probably exaggerates differences between layers. The slab's free faces can set its gap. The melt's height is fixed by an assumed volume for each oxide, which the added thickness mostly repeats.", "note": "This is one small glass. Its step scatters from glass to glass by 0.6 to 1.2 V, depending on the layer, so only the mean of many is a prediction. A state's shares are as the DFT code divides it among the atoms, and another division would give other shares.", "zero_of_the_shifts": "The blank only adds HfO₂ to HfO₂, which should shift nothing, yet its vacuum step lies 0.26 ± 0.05 V from that of the stack with no layer, for an unknown cause. So the zero of these shifts is unsure by about that much, and those from the blank were mostly more negative than the measured ones.", "threshold_shift_of_all_cells_V": {"mean": -0.89, "standard_error": 0.088, "cells": 121, "mean_from_the_stack_with_no_layer": -0.623}, "r2SCAN": {"vacuum_step_hafnia_less_silica_eV": -0.996, "slab_gap_eV": 3.962, "highest_filled_state_shares": {"O": 0.94, "Si": 0.0, "Hf": 0.05, "Sr": 0.0, "Sn": 0.0}, "lowest_empty_state_shares": {"O": 0.59, "Si": 0.05, "Hf": 0.05, "Sr": 0.08, "Sn": 0.22}, "threshold_shift_V": 0.229, "largest_force_left_eV_per_angstrom": 0.09, "dopants": {"Sn": {"effective_coordination_number": 5.32, "oxygen_bond_angstrom": 2.049, "share_of_its_oxygens_on_Si": 0.27, "share_of_its_oxygens_on_Hf": 0.73}, "Sr": {"effective_coordination_number": 5.61, "oxygen_bond_angstrom": 2.564, "share_of_its_oxygens_on_Si": 0.46, "share_of_its_oxygens_on_Hf": 0.58}}, "Si_O_Si_bridges": 43, "oxygens_on_one_Si": 11, "O_O_bonds": 0}, "structure_from_the_learned_potentials": {"cell_angstrom": [10.5, 10.5, 29.0], "elements": "O Si Si O O Si Si O O Si O O O O O O Si Si O O O O O Si O O O O O Si O O Si Si Si O O O O O Si O Si O O Si O Si O O O O O O Si Si Si O Si O Si O O O O O Si Si Si O O O O O Hf O O O O O Hf O Hf O Hf O O O O Hf O O O O O Hf O Hf Hf O Hf O O Hf Hf O O O O Hf O O Hf O O Hf Hf O Hf Hf O Hf Hf O O O Hf O O O O Hf O Hf O O Hf Hf O O O O O O Sr Sn Sr Sr O O O O Sr O O O O O Sn Sr O Sr", "tags": "100010010110110111110011000011111010011100101100100110011100101100100111222212212121221211222221122221211212112212211212111111212112211222111111111111111111111111", "positions_angstrom": [[0.37, 3.72, 10.256], [0.858, 0.258, 6.464], [0.683, 7.931, 6.116], [0.767, 7.976, 7.746], [8.204, 0.963, 13.918], [5.648, 7.048, 6.37], [1.409, 3.101, 6.529], [4.701, 5.234, 12.206], [6.904, 7.275, 5.318], [3.128, 0.839, 11.575], [0.933, 8.073, 12.028], [8.52, 2.298, 7.991], [7.037, 0.146, 11.59], [6.798, 9.265, 13.81], [2.857, 6.079, 7.836], [2.534, 9.87, 11.999], [4.558, 5.126, 13.844], [7.757, 10.23, 12.978], [9.073, 7.362, 11.283], [2.253, 8.919, 9.701], [10.346, 3.455, 6.271], [1.143, 9.414, 5.582], [3.216, 1.748, 12.908], [10.011, 8.635, 11.414], [4.306, 6.373, 5.715], [8.108, 4.556, 6.77], [7.948, 8.412, 7.403], [8.141, 2.042, 5.518], [9.292, 9.657, 12.456], [7.587, 2.555, 9.284], [8.726, 4.902, 11.496], [2.179, 6.603, 10.557], [5.001, 6.5, 11.253], [8.178, 8.204, 5.782], [6.029, 0.252, 10.365], [1.36, 10.481, 7.987], [1.685, 6.778, 5.588], [2.176, 1.72, 10.522], [6.267, 9.457, 9.393], [3.271, 8.306, 16.56], [8.206, 0.493, 6.072], [6.148, 6.028, 7.519], [0.949, 2.53, 16.606], [6.993, 0.261, 7.167], [3.131, 5.865, 14.157], [2.448, 8.272, 11.185], [1.627, 2.932, 8.116], [8.802, 3.104, 6.595], [10.203, 9.312, 9.934], [5.395, 8.51, 7.1], [6.852, 3.969, 9.021], [8.54, 2.494, 10.6], [4.596, 6.2, 9.729], [9.749, 0.4, 6.586], [2.838, 5.842, 6.242], [1.782, 3.08, 9.71], [8.093, 6.225, 10.749], [6.618, 6.689, 11.236], [6.639, 9.308, 7.835], [1.596, 1.596, 5.896], [9.608, 3.515, 11.26], [2.412, 4.269, 5.956], [4.052, 7.816, 11.745], [6.393, 1.532, 9.475], [9.667, 7.594, 5.593], [8.064, 9.692, 5.077], [3.054, 5.798, 9.435], [0.899, 9.18, 8.837], [7.376, 5.182, 8.087], [8.255, 6.068, 9.138], [10.202, 3.161, 12.699], [2.896, 4.233, 9.856], [4.619, 6.612, 22.112], [4.289, 8.362, 23.922], [3.14, 10.112, 23.497], [7.098, 4.862, 23.876], [0.688, 4.837, 20.325], [9.542, 8.365, 23.92], [7.14, 10.116, 21.917], [1.754, 1.428, 17.504], [0.477, 1.362, 22.39], [7.765, 4.598, 16.358], [5.733, 4.861, 22.398], [3.374, 9.931, 18.563], [3.143, 3.112, 23.494], [1.846, 4.868, 23.873], [0.562, 1.37, 20.288], [7.146, 6.606, 21.915], [5.615, 3.149, 18.471], [7.458, 10.127, 19.598], [4.616, 3.112, 22.104], [4.615, 10.115, 22.112], [9.868, 6.616, 22.107], [1.844, 1.362, 23.863], [9.541, 4.868, 23.923], [1.803, 10.332, 19.831], [6.096, 6.617, 18.35], [8.396, 6.612, 23.5], [5.731, 1.364, 22.401], [9.539, 1.358, 23.918], [8.395, 3.113, 23.505], [8.39, 9.901, 17.775], [1.891, 3.116, 21.91], [1.512, 3.064, 19.631], [4.704, 5.019, 18.701], [7.147, 3.113, 21.918], [3.074, 1.7, 19.776], [9.867, 3.116, 22.114], [8.27, 1.51, 19.502], [1.959, 9.836, 16.693], [9.861, 10.112, 22.102], [7.1, 8.362, 23.868], [9.5, 5.182, 17.216], [1.891, 10.109, 21.909], [1.895, 6.612, 21.91], [7.224, 3.107, 19.796], [7.438, 6.685, 19.856], [4.286, 1.367, 23.922], [4.768, 8.373, 18.067], [3.143, 6.611, 23.498], [0.352, 8.876, 16.008], [4.626, 1.299, 18.556], [1.697, 6.539, 19.76], [4.711, 1.319, 16.417], [5.942, 4.94, 20.343], [8.312, 4.838, 19.203], [0.482, 4.866, 22.395], [3.538, 6.914, 19.005], [1.848, 8.364, 23.867], [0.671, 9.73, 18.349], [1.137, 8.361, 20.347], [8.394, 10.112, 23.499], [7.097, 1.366, 23.877], [6.52, 6.23, 16.292], [4.76, 3.6, 14.341], [4.288, 4.858, 23.917], [0.481, 8.366, 22.392], [5.729, 8.364, 22.398], [8.685, 8.23, 19.657], [5.865, 1.313, 20.259], [10.428, 5.234, 15.48], [6.056, 8.369, 20.194], [5.878, 10.178, 18.267], [2.445, 0.329, 15.027], [4.527, 8.38, 14.262], [9.741, 8.446, 17.723], [0.948, 5.524, 13.114], [6.991, 10.444, 15.999], [0.435, 6.651, 18.132], [10.243, 2.037, 15.685], [5.871, 8.199, 16.353], [5.785, 6.09, 14.396], [0.367, 0.736, 13.717], [2.127, 3.254, 15.666], [4.523, 0.484, 10.837], [8.47, 6.966, 17.085], [4.741, 5.328, 16.753], [2.812, 4.477, 18.904], [3.583, 2.062, 14.918], [8.52, 3.303, 14.473], [0.419, 3.586, 17.803], [2.287, 5.806, 16.418]]}, "structure_after_r2SCAN": {"cell_angstrom": [10.5, 10.5, 29.0], "elements": "O Si Si O O Si Si O O Si O O O O O O Si Si O O O O O Si O O O O O Si O O Si Si Si O O O O O Si O Si O O Si O Si O O O O O O Si Si Si O Si O Si O O O O O Si Si Si O O O O O Hf O O O O O Hf O Hf O Hf O O O O Hf O O O O O Hf O Hf Hf O Hf O O Hf Hf O O O O Hf O O Hf O O Hf Hf O Hf Hf O Hf Hf O O O Hf O O O O Hf O Hf O O Hf Hf O O O O O O Sr Sn Sr Sr O O O O Sr O O O O O Sn Sr O Sr", "tags": "100010010110110111110011000011111010011100101100100110011100101100100111222212212121221211222221122221211212112212211212111111212112211222111111111111111111111111", "positions_angstrom": [[0.42, 3.732, 10.264], [0.858, 0.258, 6.464], [0.683, 7.931, 6.116], [0.767, 7.976, 7.746], [8.269, 1.019, 13.838], [5.648, 7.048, 6.37], [1.409, 3.101, 6.529], [4.775, 5.3, 12.131], [6.904, 7.275, 5.318], [3.202, 0.882, 11.559], [1.011, 8.111, 12.027], [8.52, 2.298, 7.991], [7.181, 0.157, 11.499], [6.804, 9.358, 13.744], [2.857, 6.079, 7.836], [2.595, 9.92, 11.993], [4.653, 5.283, 13.771], [7.821, 10.264, 12.924], [9.194, 7.309, 11.266], [2.267, 8.936, 9.685], [10.346, 3.455, 6.271], [1.143, 9.414, 5.582], [3.349, 1.867, 12.827], [10.072, 8.623, 11.423], [4.306, 6.373, 5.715], [8.108, 4.556, 6.77], [7.948, 8.412, 7.403], [8.141, 2.042, 5.518], [9.335, 9.609, 12.482], [7.597, 2.562, 9.284], [8.727, 4.881, 11.465], [2.238, 6.625, 10.562], [5.071, 6.571, 11.187], [8.178, 8.204, 5.782], [6.09, 0.251, 10.352], [1.36, 10.481, 7.987], [1.685, 6.778, 5.588], [2.254, 1.732, 10.482], [6.281, 9.447, 9.391], [3.3, 8.475, 16.485], [8.206, 0.493, 6.072], [6.148, 6.028, 7.519], [1.018, 2.746, 16.489], [6.993, 0.261, 7.167], [3.227, 6.021, 14.066], [2.507, 8.31, 11.167], [1.627, 2.932, 8.116], [8.802, 3.104, 6.595], [10.22, 9.324, 9.948], [5.395, 8.51, 7.1], [6.852, 3.969, 9.021], [8.579, 2.49, 10.573], [4.635, 6.245, 9.68], [9.749, 0.4, 6.586], [2.838, 5.842, 6.242], [1.827, 3.095, 9.699], [8.154, 6.23, 10.719], [6.69, 6.755, 11.168], [6.639, 9.308, 7.835], [1.596, 1.596, 5.896], [9.639, 3.509, 11.242], [2.412, 4.269, 5.956], [4.121, 7.882, 11.676], [6.406, 1.538, 9.458], [9.667, 7.594, 5.593], [8.064, 9.692, 5.077], [3.093, 5.817, 9.428], [0.899, 9.18, 8.837], [7.376, 5.182, 8.087], [8.297, 6.057, 9.108], [10.229, 3.161, 12.682], [2.939, 4.251, 9.844], [4.748, 6.861, 21.976], [4.418, 8.611, 23.787], [3.27, 10.361, 23.362], [7.227, 5.111, 23.741], [0.827, 5.087, 20.183], [9.671, 8.614, 23.785], [7.27, 10.365, 21.782], [1.859, 1.67, 17.392], [0.606, 1.612, 22.255], [7.86, 4.837, 16.234], [5.862, 5.111, 22.263], [3.453, 10.158, 18.437], [3.272, 3.361, 23.359], [1.975, 5.117, 23.738], [0.67, 1.627, 20.152], [7.276, 6.855, 21.78], [5.737, 3.376, 18.334], [7.547, 10.378, 19.469], [4.746, 3.361, 21.968], [4.744, 10.364, 21.977], [9.997, 6.865, 21.972], [1.973, 1.612, 23.728], [9.67, 5.117, 23.788], [1.886, 10.584, 19.703], [6.21, 6.844, 18.206], [8.526, 6.862, 23.365], [5.861, 1.614, 22.266], [9.668, 1.607, 23.783], [8.524, 3.362, 23.37], [8.457, 10.155, 17.64], [2.02, 3.365, 21.775], [1.631, 3.308, 19.483], [4.821, 5.234, 18.552], [7.276, 3.362, 21.783], [3.182, 1.93, 19.652], [9.996, 3.366, 21.979], [8.375, 1.754, 19.373], [2.06, 10.046, 16.606], [9.99, 10.362, 21.966], [7.229, 8.611, 23.733], [9.598, 5.436, 17.056], [2.02, 10.359, 21.774], [2.025, 6.861, 21.775], [7.34, 3.353, 19.66], [7.533, 6.918, 19.73], [4.415, 1.616, 23.787], [4.854, 8.588, 17.978], [3.272, 6.86, 23.363], [0.397, 9.24, 15.842], [4.726, 1.534, 18.444], [1.784, 6.802, 19.622], [4.8, 1.543, 16.314], [6.058, 5.182, 20.205], [8.421, 5.091, 19.061], [0.611, 5.116, 22.26], [3.649, 7.117, 18.915], [1.977, 8.614, 23.732], [0.744, 9.964, 18.231], [1.226, 8.605, 20.213], [8.524, 10.361, 23.364], [7.226, 1.616, 23.742], [6.623, 6.483, 16.143], [4.852, 3.761, 14.283], [4.417, 5.107, 23.782], [0.61, 8.615, 22.257], [5.858, 8.613, 22.263], [8.772, 8.459, 19.491], [5.982, 1.555, 20.128], [10.529, 5.404, 15.336], [6.152, 8.598, 20.059], [5.951, 10.402, 18.163], [2.577, 0.488, 14.935], [4.496, 8.567, 14.163], [9.812, 8.715, 17.562], [1.07, 5.477, 13.029], [6.993, 10.636, 15.888], [0.525, 6.916, 17.971], [10.296, 2.212, 15.618], [5.897, 8.425, 16.241], [5.876, 6.276, 14.26], [0.359, 0.704, 13.784], [2.178, 3.431, 15.495], [4.607, 0.463, 10.881], [8.584, 7.234, 16.852], [4.848, 5.566, 16.615], [2.934, 4.668, 18.696], [3.66, 2.231, 14.814], [8.539, 3.396, 14.416], [0.515, 3.836, 17.658], [2.388, 5.979, 16.32]]}, "run_times": ["melt and quench of 2 cells with the learned potential PET-MAD, 64 runs (162 atoms): 2,131 to 4,715 s each on 4 vCPUs (AMD EPYC, Intel Xeon).", "r²SCAN relaxation, 127 runs (162 atoms): 116 to 2,075 s each on 16 vCPUs (AMD EPYC, Intel Xeon).", "HSE06 single point, 3 runs (162 atoms): 518 to 958 s each on 16 vCPUs (AMD EPYC)."]}